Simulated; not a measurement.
{"formula": "K2PbBr4", "space_group": "Cmmm", "property": "effective masses", "method": {"name": "r²SCAN+rVV10 without spin–orbit coupling or phonons, as the bare bands' conductivity masses, averaged over each edge's carriers at 300 K", "program": "The DFT code and BoltzTraP2 26.3.1"}, "notes": ["A carrier's mass is the harmonic mean over directions.", "The distance to the next band is the least at one k-point, among the states within 0.1 eV of the edge.", "Spin–orbit coupling on its heavy atoms can change the masses markedly.", "Coordinates of k are in the reciprocal axes of the conventional cell.", "The remaining notes are on the crystal's structure and ground state.", "Without spin–orbit coupling, the gap in r²SCAN+rVV10 of a halide of Tl or Pb is typically about 10% too narrow.", "With spin–orbit coupling a gap in r²SCAN+rVV10 is usually too narrow, so it needn't be nearer the real one than the gap without."], "caution": "Some of these results are doubtful; see the notes after them.", "structure": {"cell": {"a": 9.329, "b": 13.027, "c": 4.489}, "sites": [["K", "4e", 0.25, 0.25, 0], ["Pb", "2c", 0.5, 0, 0.5], ["Br", "4g", 0.2775, 0, 0], ["Br", "4j", 0, 0.2677, 0.5]], "relaxed_in": "r²SCAN+rVV10", "starting_structure": "a calculated one from the Alexandria database"}, "values": {"electron_mass_mₑ": 0.79, "electron_masses_by_direction_mₑ": {"along c": 0.31, "along a": 2.7, "along b": 5.0}, "electron_density_of_states_mass_mₑ": 2.5, "effective_density_of_conduction_states_at_300_K_per_cm3": 9.9e+19, "conduction_bottom_at": "zone-boundary point k = (0.5, 0.5, 0)", "distance_to_the_next_conduction_band_eV": 0.92, "hole_mass_mₑ": 3.4, "hole_masses_by_direction_mₑ": {"along b": 2.8, "along c": 2.9, "along a": 5.8}, "hole_density_of_states_mass_mₑ": 5.6, "effective_density_of_valence_states_at_300_K_per_cm3": 3.3e+20, "valence_top_at": "zone-boundary point k = (0, 0, 0.5)", "distance_to_the_next_valence_band_eV": 0.81}, "ground_state": {"method": "r²SCAN+rVV10", "program": "dft", "energy_above_hull_meV_per_atom": 29, "magnetic_order": "none"}, "notes_on_the_results": {"notes": ["The remaining notes are on the crystal's structure and ground state.", "Another structure of this formula, one built by analogy with a form of K₂PbCl₄, in space group Pbam, lies 25 meV per atom below the crystal."], "on_the_method": {"known_error": "We have no test on bands as narrow as its holes', whose masses depend strongly on the functional, and whose real carriers often hop as small polarons."}}, "run_times": {"this_property": ["r²SCAN+rVV10 single point with band energies (7 atoms, 32 k-points, bands at 45 k-points): 20 s on 4 vCPUs (Intel Xeon).", "r²SCAN+rVV10 single point with band energies, 5 runs (7 atoms, 32 k-points): from 5 s (bands at 248 k-points) to 9 s (bands at 320 k-points) on 16 vCPUs, summing to 35 s.", "BoltzTraP2, band interpolation and Boltzmann transport (7 atoms, 2 bands, 784 irreducible k-points): 27 s on 4 vCPUs (Intel Xeon).", "Together these used 12 vCPU-minutes."]}}